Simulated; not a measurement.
{"formula": "Ti2AlSi3", "space_group": "Amm2", "property": "orbital make-up of the electronic states", "method": {"name": "r²SCAN, with Löwdin's projections of the states", "program": "our DFT code", "known_error": "In our tests on 61 crystals, our DFT code and VASP agreed within 0.05 eV on a centre and 1 point on a share nine times in ten, but another choice of orbitals often changes a share by 10 to 60% of itself, and typically moves a centre by 0.1 eV, or by 0.3 for an early metal's d and 0.7 for a metal's p."}, "notes": ["Our DFT code projects the states on free atoms' orbitals, made orthogonal by Löwdin's method, and our own script averages over energy, so counts and shares are approximate.", "A shell's centre is the mean energy of the middle 80% of its filled states, over all its element's atoms, and its marks are the means around their 10% and 90% points. Its count includes its share of the bonds, so a formally empty shell has one too.", "Energies are from the Fermi level, and states are counted down to −17 eV. A shell may have gaps between its marks, so its centre is a mean and needn't be a level. Weight in a distant band can pull a mark far out, and the centre too.", "Densities of states are of both spins, and are converged to about 5%, except beside narrow peaks and in dips. Those at the Fermi level are averaged over about 0.1 eV, so beside a steep edge they take in its tail.", "The rest of the states lies in shells that aren't named, such as most elements' outer s, or in no orbital, as between the atoms. Most metals' empty p shells aren't projected on, so their neighbours' counts and shares take in part of that weight."], "structure": {"cell": {"a": 3.594, "b": 3.608, "c": 13.446}, "sites": [["Ti", "2a", 0, 0, 0], ["Ti", "2b", 0.5, 0, 0.1936], ["Al", "2a", 0, 0, 0.3458], ["Si", "2a", 0, 0, 0.6588], ["Si", "2b", 0.5, 0, 0.5362], ["Si", "2b", 0.5, 0, 0.8491]], "relaxed_in": "r²SCAN", "starting_structure": "a calculated one from the Materials Project"}, "values": {"filled_shells": {"Ti 3d": {"electrons_per_atom": 3.2, "centre_eV": -2.05, "lower_mark_eV": -5.8, "upper_mark_eV": -0.4}, "Al 3p": {"electrons_per_atom": 2.1, "centre_eV": -4.51, "lower_mark_eV": -10.1, "upper_mark_eV": -0.9}, "Si 3p": {"electrons_per_atom": 2.9, "centre_eV": -3.92, "lower_mark_eV": -8.3, "upper_mark_eV": -1.4}}, "states_at_the_fermi_level_per_eV_per_atom": 0.33, "mean_states_per_eV_per_atom_in_ranges_from_the_fermi_level": {"−1.5 to 0 eV": 0.46, "−0.3 to 0 eV": 0.37, "0 to 0.3 eV": 0.29, "0 to 1.5 eV": 0.37}, "shares_at_the_fermi_level_percent": {"Ti 3d": 73, "Si 3p": 12, "Al 3p": 6, "the rest": 9}, "states_at_the_fermi_level_per_eV_per_atom_of_its_element": {"Ti 3d": 0.72, "Al 3p": 0.11, "Si 3p": 0.081}}, "ground_state": {"method": "r²SCAN", "program": "our DFT code", "energy_above_hull_meV_per_atom": 7, "magnetic_order": "none"}, "notes_on_the_results": {"notes": ["Within 1.5 eV of the Fermi level the density of states, per eV and atom and averaged over about 0.1 eV, is highest (0.65) at the upper end of that range. Within 1.5 eV of the Fermi level it is lowest (0.22) at +0.45 eV."]}, "run_times": {"this_property": ["Our DFT code, r²SCAN single point with density of states (6 atoms, 10×10×10 k-mesh, 6,498-point k-mesh for the density of states): 31 s on 16 vCPUs (AMD EPYC)."]}}